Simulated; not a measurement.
{"formula": "Sr3Rh7B2", "space_group": "R-3m", "property": "relaxed structure and formation energy", "method": {"name": "r²SCAN", "program": "dft", "known_error": "On alloys and other crystals with few anions or none in our tests, it missed measured formation enthalpies by 0.05 eV per atom and volumes by 1.5% on average. Its competing phases and elements may have used any of our builds. Put on one zero, their energies agreed within 0.13 meV per atom in nine of ten, but about one magnetic run in fifty ended in another state."}, "notes": ["A learned potential took the relaxation's first steps, and DFT finished it. No distortion of lower symmetry was looked for, except any that an order of spins or orbitals brings, so the crystal may be unstable against one.", "The hull is built from a list of measured and predicted phases of these elements, in the same method. Most of those were relaxed by a learned potential and then loosely by DFT, which in a few left the potential's cell as it was.", "In our tests the cohesive energies of 22 transition metals missed by 0.4 eV per atom on average, and a compound carries its elements' errors in proportion.", "The states at the Fermi level are averaged over about 0.1 eV.", "A label such as Sr1 counts that element's sites, in the structure's order.", "The formation energy is relative to fcc Sr (ferromagnetic in r²SCAN, unlike the real metal; the moments lower that metal by about 8 meV per Sr atom), fcc Rh and α-rhombohedral B.", "Our list of phases has no other structure of this formula, so none was compared."], "values": {"formation_energy_eV_per_atom": -0.43, "energy_above_hull_meV_per_atom": 15, "cohesive_energy_eV_per_atom": 5.08, "band_gap_eV": 0.0, "states_at_fermi_level_per_eV_per_atom": 0.6, "unenhanced_sommerfeld_coefficient_mJ_per_K2_per_mol_of_atoms": 1.43, "density_g_per_cm3": 8.42, "volume_Å3_per_atom": 16.52, "magnetic_order": "none", "dimensions_of_bonding": 3, "is_polar": false, "nearest_neighbours_Å": {"Rh–B": 2.17, "Rh–Rh": 2.69, "Sr–Rh": 3.12, "Sr–Sr": 3.22}, "neighbours": {"Sr1": "12 Rh at 3.12 Å, 6 B at 3.18 Å and 2 Sr at 3.22 Å", "Sr2": "4 Sr (1 at 3.22 and 3 at 3.36 Å) and 12 Rh (3 at 3.23, 6 at 3.27 and 3 at 3.28 Å)", "Rh1": "6 Rh at 2.77 Å and 6 Sr at 3.23 Å [icosahedron]", "Rh2": "2 B at 2.17 Å (94° apart), 6 Rh at 2.69 to 2.95 Å and 5 Sr (2 at 3.12, 2 at 3.27 and 1 at 3.28 Å)", "B": "6 Rh at 2.17 Å and 3 Sr at 3.18 Å"}, "lowest_mixture_of_other_formulas": [{"formula": "Sr2Rh5B2", "space_group": "R-3m", "share_of_atoms": 0.75, "formation_energy_eV_per_atom": -0.501, "structure_is_by_analogy": true}, {"formula": "SrRh2", "space_group": "Fd-3m", "share_of_atoms": 0.25, "formation_energy_eV_per_atom": -0.278, "structure_is_from": "the Materials Project"}], "energy_above_that_mixture_meV_per_atom": 15}, "structure": {"cell": {"a": 5.51, "c": 22.618}, "sites": [["Sr", "3a", 0, 0, 0], ["Sr", "6c", 0, 0, 0.1426], ["Rh", "3b", 0, 0, 0.5], ["Rh", "18h", 0.1627, 0.8373, 0.3984], ["B", "6c", 0, 0, 0.3315]], "relaxed_in": "r²SCAN", "before_relaxation": {"source": "a calculated one, made by putting other elements into a structure from the Materials Project or the Crystallography Open Database and relaxing it with the learned potential PET-OMat", "space_group": "R-3m", "cell": {"a": 5.59, "c": 22.609}, "sites": [["Sr", "3a", 0, 0, 0], ["Sr", "6c", 0, 0, 0.1435], ["Rh", "3b", 0, 0, 0.5], ["Rh", "18h", 0.1621, 0.8379, 0.3975], ["B", "6c", 0, 0, 0.331]]}}, "notes_on_the_results": {"notes": ["The relaxed crystal is itself among the listed phases, one from Alexandria.", "No lower state came from starting with parallel or opposed spins."]}, "run_times": {"relaxation_and_ground_state": ["The learned potential PET-MAD, first guess at the structure, which DFT may not use (12 atoms): 17 s on 4 vCPUs (AMD EPYC).", "r²SCAN single point, 7 runs (12 atoms): from 8 s (196 k-points, light settings) to 18 s (500 k-points) on 4 vCPUs (AMD EPYC), summing to 94 s.", "r²SCAN single point, 3 runs (24 atoms, spin-polarised, light settings): from 15 s (98 k-points) to 25 s (100 k-points) on 16 vCPUs (AMD EPYC), summing to 62 s.", "r²SCAN relaxation, 2 runs (12 atoms, 5 steps): 8 s (196 k-points) and 13 s (500 k-points) on 16 vCPUs (AMD EPYC).", "r²SCAN single point with band energies (12 atoms, 245 k-points, bands at 150 k-points): 14 s on 16 vCPUs (AMD EPYC).", "Together these used 33 vCPU-minutes."]}}